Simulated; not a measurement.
{"formula": "CsReCl6", "space_group": "C2/c", "property": "band gap", "method": {"name": "HSE06, without phonons or spin–orbit coupling", "program": "dft", "known_error": "In our one test on a magnet of a 4d or 5d metal HSE06's gap was about 2 eV wider than the measured one, and in 44 magnetic insulators of 3d metals it missed by 0.7 eV on average."}, "notes": ["The least direct gap is taken within one spin.", "HSE06's band edges were sought on its k-mesh, at points where the ground state's bands lie at or near their edges, and where its own levels pointed to a narrower gap. So a place that symmetry doesn't fix is usually taken from those bands, and is only rough.", "HSE06 with spin–orbit coupling isn't set up here for magnets.", "Spin–orbit coupling, which is left out, may change this gap.", "Coordinates of k are in the reciprocal axes of the conventional cell.", "The remaining notes are on the crystal's structure and ground state.", "Without a U, r²SCAN+rVV10 can turn an insulating oxide or halide with moments into a metal.", "The magnetic orders were compared without spin–orbit coupling, which is strong on Re, and can change which is lowest.", "r²SCAN+rVV10 can give a metal moments that are too large, or that the real one lacks, and can choose the wrong order."], "caution": "The crystal's structure or ground state is in some doubt; see the notes after the results.", "values": {"band_gap_eV": 0.77, "gap_type": "indirect", "valence_top_at": "near k = (1, 0, −0.17)", "conduction_bottom_at": "Γ", "least_direct_gap_eV": 0.9, "least_direct_gap_at": "zone-boundary point k = (1, 0, 0)", "band_gap_with_spin_orbit_eV": null}, "structure": {"cell": {"a": 11.824, "b": 6.148, "c": 12.128, "beta": 101.68}, "sites": [["Cs", "4e", 0, 0.1089, 0.25], ["Re", "4c", 0.25, 0.25, 0], ["Cl", "8f", 0.0781, 0.3893, 0.8983], ["Cl", "8f", 0.1536, 0.0596, 0.5393], ["Cl", "8f", 0.2139, 0.4185, 0.1609]], "relaxed_in": "r²SCAN+rVV10", "starting_structure": "a calculated one from the Open Quantum Materials Database"}, "ground_state": {"method": "r²SCAN+rVV10", "program": "dft", "energy_above_hull_meV_per_atom": 1, "band_gap_eV": 0.0, "band_gap_with_spin_orbit_eV": 0.0, "magnetic_order": "ferromagnetic"}, "notes_on_the_results": {"notes": ["Both edges belong to the majority spin.", "The structure was relaxed as a metal's, since r²SCAN+rVV10 leaves it no gap.", "The remaining notes are on the crystal's structure and ground state.", "Spin–orbit coupling takes the ground state's density of states at the Fermi level from 0.63 to 0.42 per eV per atom. So large a change may come from a sharp peak, and is then unreliable."]}, "run_times": {"this_property": ["HSE06 single point with band energies, 3 runs (16 atoms, 50 k-points, spin-polarised): from 72 s to 1.7 min (both of those: bands at 11 k-points) on 32 vCPUs (Intel Xeon), summing to 4.4 min.", "PBEsol+U single point, 2 runs (16 atoms, 9 k-points, spin-polarised): 10 to 12 s each on 4 vCPUs (Intel Xeon).", "PBEsol+U search for the lowest filling of the orbitals (16 atoms, 9 k-points, spin-polarised, light settings): 2.4 min on 4 vCPUs (Intel Xeon).", "PBEsol+U single point, 4 runs (16 atoms, 9 k-points, spin-polarised): 11 to 13 s each on 4 vCPUs (Intel Xeon), summing to 48 s.", "Together these used 2.6 vCPU-hours."]}}